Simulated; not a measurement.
{"formula": "ScNiBi", "space_group": "F-43m", "property": "point defect", "of": {"defect": "C on Bi's site"}, "method": {"name": "r²SCAN supercell at one k-point, searched from several starting structures in PBEsol, corrected for its size, and set against HSE06's band edges", "program": "VASP 6.6.1, with our DFT code for the band edges and the permittivity, and pydefect 0.10.1 for the correction", "known_error": "Twenty-four acceptors' levels were 0.26 eV from measured ones on average, and mostly too deep; formation energies were 0.5 eV off for Schottky and Frenkel pairs, nearly all in halides, and a like calculation of neutral oxygen vacancies was 0.8 eV off."}, "notes": ["Charges from +1 to −1 were calculated, in a supercell of 48 atoms whose images lie 10.8 Å apart. There, at one mean-value k-point, away from Γ, VASP relaxed ten defect structures with PBEsol, and then, with r²SCAN, the best at each charge that the defect held. A relaxation stops, often at its first step in the second functional, once it is predicted to gain under 4 meV more in the first or 8 meV in the second, and that gain is counted. One that runs out of steps may have up to 50 meV left. The size correction (after Kumagai and Oba) uses a static permittivity of 24.", "This method can miss carriers that trap themselves on low-spin Co in its oxides, so it may miss one on Ni here, and a shallow level may in truth be deep.", "Only the nearest neighbours are listed, so longer bonds may be left out.", "The remaining notes are on the crystal's structure and ground state.", "Without spin–orbit coupling, the gap in r²SCAN of a compound of Pb, Bi or Po can be far wider than the real one, as it is in PbTe and Bi₂Te₃."], "values": {"host_band_gap_eV": 0.26, "stable_charges": [0, -1], "transition_levels": [{"charges": "0/-1", "above_valence_band_eV": 0.01, "below_conduction_band_eV": 0.25, "kind": "shallow acceptor"}], "formation_energy_with_fermi_level_at_valence_band_top_eV": {"+1": 4.43, "0": 4.09, "-1": 4.1}, "formation_energy_with_fermi_level_in_mid_gap_eV": 3.97, "growth_for_these_energies": {"favours_the_defect": "most", "chemical_potentials_from_elements_at_0_K_eV": {"C": 0.0, "Bi": -0.6}, "in_equilibrium_with": ["solid ScNi₃ (structure by analogy)", "solid Sc₄Ni₂C₅ (structure by analogy)"]}}, "structure": {"cell": {"a": 6.21}, "sites": [["Sc", "4a", 0, 0, 0], ["Ni", "4c", 0.25, 0.25, 0.25], ["Bi", "4b", 0.5, 0.5, 0.5]], "relaxed_in": "r²SCAN", "starting_structure": "a calculated one from the Materials Project"}, "ground_state": {"method": "r²SCAN", "program": "our DFT code", "energy_above_hull_meV_per_atom": 0, "magnetic_order": "none"}, "notes_on_the_results": {"notes": ["Aligned by the mean electrostatic potential, HSE06's valence-band top lies 0.02 eV below r²SCAN's, and its conduction-band bottom level with r²SCAN's, whose gap is 0.24 eV with the supercell's settings. These values leave out spin–orbit coupling, which narrows the ground state's gap by 0.05 eV. Unless it is said below, a deep level stays put while those edges move, so its depth changes by that edge's shift.", "The level (0/−1) is shallow: no deeper state of its hole was found by a search that began in PBEsol, and a hydrogen-like model with a calculated band mass of 0.57 free-electron masses binds it by roughly 0.014 eV. No positive state was found to be stable in the gap (though the crossing (+1/−1) lies only 0.17 eV inside the valence band).", "At a charge of −1, it has 3 Ni at 2.29 to 2.34 Å and 6 Sc at 2.68 to 3.12 Å, where Bi had 4 Ni at 2.69 Å and 6 Sc at 3.10 Å (of which 1 Ni is now 3.11 Å away), and lies 0.4 Å off the site.", "At a charge of +1 it or the atoms near it can rearrange, but the best such structure that was found misses being stable by 0.34 eV where it comes nearest: it has 3 Ni at 2.02 to 2.04 Å and 3 Sc at 2.62 to 2.65 Å, where Bi had 4 Ni at 2.69 Å and 6 Sc at 3.10 Å (of which 3 Sc are now 3.52 to 3.57 Å away and 1 Ni is now 3.57 Å away), and lies 0.7 Å off the site."]}, "run_times": {"this_property": ["Our DFT code, r²SCAN single point (3 atoms, 6×6×6 k-mesh): 5 s on 4 vCPUs (AMD EPYC).", "Our DFT code, HSE06 single point with band energies (3 atoms, 6×6×6 k-mesh, bands at 1 k-point): 13 s on 16 vCPUs (AMD EPYC).", "Our DFT code, r²SCAN single point with band energies (3 atoms, 7×7×7 k-mesh, bands at 4 k-points): 6 s on 4 vCPUs (AMD EPYC).", "Our DFT code, r²SCAN DFPT Γ-point phonons, permittivity and Born charges with their ground state (3 atoms, 7×7×7 k-mesh, further k-points of its own for the field's response): 20 s on 4 vCPUs (AMD EPYC).", "pydefect, finite-size charge corrections, 8 runs: 2 to 3 s each on 4 vCPUs (AMD EPYC), summing to 17 s.", "Its runs, timed or not, include those on the perfect crystal, and any on an element, but not those behind its hull of competing phases."]}}